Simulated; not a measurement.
{"formula": "AgInSbS4", "space_group": "Imma", "property": "phonon spectrum", "method": {"name": "harmonic phonons by finite displacements in r²SCAN", "program": "Our DFT code for the forces and phonopy 4.13 for the dynamical matrices, with our own scripts for the force constants, their interpolation and the sums", "known_error": "In our tests of r²SCAN, 11 of 136 crystals with a measured structure had an imaginary mode, and in 7 crystals whose lowest mode was at 20i to 73i cm⁻¹, VASP's lay within 9 cm⁻¹ of it. Those tests had phonopy's usual interpolation, and not this one, which hasn't been tested against measurement. It's least sure for the softest sound waves, which it can make too stiff or too soft, above all in layers, chains or molecules."}, "notes": ["The force constants are from frozen waves at 5 distinct wavevectors, on a superlattice that is at least 15 Å across.", "The electrons are smeared by 0.15 eV, which weakens any anomaly that comes from the Fermi surface.", "The zone's boundary is listed only where a wave doubles the cell.", "In a metal an imaginary mode can depend on the functional: in our test on a compound without moments, one of about 70i cm⁻¹ in r²SCAN was a real 75 in PBEsol.", "The k-points can move a metal's low modes far: in our tests a denser mesh raised one by half in one metal, and made a large imaginary one real in another.", "A negative frequency is an imaginary one.", "Wavevectors q are in the reciprocal axes of the conventional cell.", "The values leave out spin–orbit coupling."], "caution": "Some of these results are doubtful; see the notes after them.", "values": {"has_imaginary_modes": true, "most_imaginary_frequency_cm-1": -155, "most_imaginary_at": "q = (0, 0, 1)", "highest_frequency_cm-1": 332, "optical_frequencies_at_gamma_cm-1": [45, 49, 54, 56, 59, 64, 67, 68, 75, 79, 82, 85, 127, 135, 141, 142, 160, 165, 165, 173, 173, 191, 192, 200, 202, 207, 217, 227, 244, 247, 251, 277, 285, 288, 290, 295, 299, 325, 331], "frequencies_at_zone_boundary_cm-1": {"q = (0, 0, 1)": [-155, 38, 43, 44, 45, 63, 69, 70, 71, 72, 75, 94, 101, 103, 108, 114, 120, 126, 134, 142, 147, 149, 167, 171, 172, 192, 199, 207, 218, 226, 238, 239, 254, 263, 272, 281, 285, 294, 295, 298, 320, 327], "q = (0, 1/2, 1/2)": [-92, 29, 32, 48, 51, 53, 59, 69, 69, 69, 71, 76, 99, 105, 113, 120, 120, 127, 135, 147, 152, 171, 172, 174, 181, 193, 195, 205, 214, 222, 232, 232, 256, 258, 283, 283, 285, 286, 293, 310, 327, 330], "q = (1/2, 0, 1/2)": [-76, 32, 33, 33, 49, 49, 64, 67, 70, 72, 75, 75, 77, 95, 116, 116, 119, 125, 133, 147, 152, 157, 159, 177, 180, 194, 194, 198, 210, 223, 234, 249, 251, 259, 279, 282, 285, 290, 292, 313, 315, 320], "q = (1/2, 1/2, 0)": [-63, -63, 42, 42, 48, 48, 65, 65, 73, 73, 76, 76, 98, 98, 110, 110, 120, 120, 144, 144, 151, 151, 174, 174, 187, 187, 200, 200, 224, 224, 230, 230, 259, 259, 278, 278, 294, 294, 303, 303, 316, 316]}, "dispersion_cm-1": {"(ζ, 0, 0)": {"ζ = 0": [0, 0, 0, 45, 49, 54, 56, 59, 64, 67, 68, 75, 79, 82, 85, 127, 135, 141, 142, 160, 165, 165, 173, 173, 191, 192, 200, 202, 207, 217, 227, 244, 247, 251, 277, 285, 288, 290, 295, 299, 325, 331], "ζ = 1/2*": [-73, 26, 30, 47, 48, 54, 61, 64, 67, 70, 71, 75, 92, 100, 101, 106, 122, 125, 142, 149, 150, 158, 164, 172, 177, 186, 196, 208, 210, 224, 231, 247, 249, 260, 274, 288, 289, 289, 291, 309, 316, 320], "ζ = 1": [-155, 38, 43, 44, 45, 63, 69, 70, 71, 72, 75, 94, 101, 103, 108, 114, 120, 126, 134, 142, 147, 149, 167, 171, 172, 192, 199, 207, 218, 226, 238, 239, 254, 263, 272, 281, 285, 294, 295, 298, 320, 327]}, "(0, ζ, 0)": {"ζ = 0": [0, 0, 0, 45, 49, 54, 56, 59, 64, 67, 68, 75, 79, 82, 85, 127, 135, 141, 142, 160, 165, 165, 173, 173, 191, 192, 200, 202, 207, 217, 227, 244, 247, 251, 277, 285, 288, 290, 295, 299, 325, 331], "ζ = 1/2*": [-104, 29, 42, 47, 49, 59, 62, 62, 69, 70, 71, 84, 88, 98, 104, 125, 135, 136, 138, 142, 149, 164, 172, 172, 189, 195, 196, 205, 211, 225, 228, 232, 255, 258, 282, 285, 285, 286, 292, 309, 324, 331], "ζ = 1": [-155, 38, 43, 44, 45, 63, 69, 70, 71, 72, 75, 94, 101, 103, 108, 114, 120, 126, 134, 142, 147, 149, 167, 171, 172, 192, 199, 207, 218, 226, 238, 239, 254, 263, 272, 281, 285, 294, 295, 298, 320, 327]}, "(0, 0, ζ)": {"ζ = 0": [0, 0, 0, 45, 49, 54, 56, 59, 64, 67, 68, 75, 79, 82, 85, 127, 135, 141, 142, 160, 165, 165, 173, 173, 191, 192, 200, 202, 207, 217, 227, 244, 247, 251, 277, 285, 288, 290, 295, 299, 325, 331], "ζ = 1/2*": [-107, 30, 32, 47, 53, 58, 59, 66, 67, 71, 73, 75, 78, 88, 95, 128, 132, 135, 136, 152, 155, 167, 169, 171, 184, 187, 199, 208, 210, 226, 228, 244, 253, 254, 274, 282, 286, 293, 295, 299, 324, 329], "ζ = 1": [-155, 38, 43, 44, 45, 63, 69, 70, 71, 72, 75, 94, 101, 103, 108, 114, 120, 126, 134, 142, 147, 149, 167, 171, 172, 192, 199, 207, 218, 226, 238, 239, 254, 263, 272, 281, 285, 294, 295, 298, 320, 327]}}, "density_of_states": {"bin_width_cm-1": 20, "percent_of_modes": [0, 4, 8, 13, 5, 5, 8, 5, 6, 7, 5, 5, 6, 3, 10, 4, 3], "percent_imaginary": 2.6}, "mean_frequency_cm-1": null, "zero_point_energy_meV_per_atom": null, "vibrational_entropy_J_per_K_mol_atoms": null, "isochoric_heat_capacity_J_per_K_mol_atoms": null}, "structure": {"cell": {"a": 7.624, "b": 7.689, "c": 11.083}, "sites": [["Ag", "4e", 0, 0.25, 0.6189], ["In", "4a", 0, 0, 0], ["Sb", "4c", 0.25, 0.25, 0.25], ["S", "8h", 0, 0.0078, 0.2414], ["S", "8i", 0.233, 0.25, 0.0117]], "relaxed_in": "r²SCAN", "starting_structure": "a calculated one from the Alexandria database"}, "ground_state": {"method": "r²SCAN", "program": "our DFT code", "energy_above_hull_meV_per_atom": 38, "magnetic_order": "none"}, "notes_on_the_results": {"notes": ["For the interpolation, each force constant is shared among its pair's periodic images, with weights that fall as the seventh power of their distance, and the shares are then adjusted to meet Born and Huang's conditions of rotational invariance and zero stress. That leaves the modes at the superlattice's own wavevectors as they were calculated.", "The imaginary modes weren't calculated again with more k-points, although too few can make one where the bands are steep.", "There are imaginary modes at 4 of the 5 wavevectors that were calculated. The lowest calculated mode is 155i cm⁻¹ at the zone-boundary point q = (0, 0, 1). It has 100% of its kinetic energy on S. S moves furthest. So the crystal, as calculated, would distort at 0 K, unless zero-point motion prevents it. Heat can make such a structure stable, which harmonic phonons can't show.", "The sums over the modes don't count as values, since they need every mode to be real. With every imaginary mode, which is 2.6% of all, taken as a real one of the same size, the sums over the zone give a mean frequency of 164 cm⁻¹, a zero-point energy of 30.5 meV per atom, and at 298 K an entropy of 36.3 and a heat capacity of 23.4 J/(K·mol of atoms). The lowest gap in the spectrum runs from 264 to 272 cm⁻¹.", "The dispersion's lines are in the reciprocal axes of the conventional cell, and run from Γ up to the wave that doubles the primitive cell. A point with * is interpolated, which is least sure for the lowest branches, and can make a real mode imaginary, or an imaginary one real."]}, "run_times": {"this_property": ["Our DFT code, r²SCAN single point (14 atoms, 128 k-points): 20 s on 4 vCPUs (Intel Xeon).", "Our DFT code, r²SCAN single point, 65 runs: from 11 s (14 atoms, 128 k-points) to 95 s (28 atoms, 64 k-points) on 16 vCPUs, summing to 42 min.", "phonopy, phonon spectrum and thermal properties from given force constants (14 atoms): 4 s on 4 vCPUs (Intel Xeon).", "phonopy, phonon spectrum and thermal properties from given force constants (14 atoms): 6 s on 1 vCPU (Intel Xeon).", "phonopy, phonon density of states from given force constants (14 atoms): 2 s on 1 vCPU (Intel Xeon).", "phonopy, phonon dispersion from given force constants (14 atoms): 1 s on 1 vCPU (Intel Xeon).", "Together these used 11 vCPU-hours."]}}